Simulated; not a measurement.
{"formula": "ErAl3(BO3)4", "space_group": "R32", "property": "Seebeck coefficient against doping and temperature", "of": {"carriers": "electrons"}, "method": {"name": "Boltzmann equation at a constant relaxation time, on r²SCAN's bands with spin–orbit coupling", "program": "VASP 6.6.1 and BoltzTraP2 26.3.1", "known_error": "In our only tests with gaps over 1 eV in r²SCAN, on three oxides and TiCoSb, whose gaps reach 2.2 eV, it fell short of all 14 measured coefficients, typically by a third."}, "notes": ["The bands are VASP's, with its own PAW files, since our DFT code can't give spin–orbit coupling with the PAW files that we made to hold 4f in the core. So their gap without the coupling can differ from the ground state's.", "BoltzTraP2 interpolated the bands from 85 k-points that symmetry leaves distinct, and misses further points near the edges by about 1 meV.", "Each mass is that of one parabolic band with as many electrons and the same conductivity or Seebeck coefficient.", "The values without an axis are for grains of all orientations side by side.", "While one sign of carrier conducts, the coefficient depends on how the relaxation time changes with energy, and not on its length. The second set of values has scattering in proportion to the density of states, which in doped crystals missed measurements by more, nearly always falling short, and sometimes had the wrong sign.", "The highest power factor is sought among the dopings of 10¹⁷ to 10²¹ per cm³ that give the coefficient the carriers' own sign, and leave the Fermi level within 0.5 eV of the gap.", "Doping only moves the Fermi level in the static crystal's bands, which is crude at 10²¹ per cm³. Phonon drag and polarons are left out, and whether the crystal can be so doped or so heated isn't calculated.", "The remaining notes are on the crystal's structure and ground state.", "Er is calculated as trivalent, with its 4f electrons held in the core, so their moment and levels are left out. Its PAW file is pslibrary's, regenerated with an added f projector that was set by agreement with VASP.", "The gap in r²SCAN is usually too narrow, but the 4f levels that are left out, above all Pr's and Tb's, can really lie inside a wide gap, and make the real one narrower still."], "values": {"net_doping_per_cm3": [1e+18, 1e+19, 1e+20, 1e+21], "seebeck_coefficient_microvolt_per_K": {"300 K": [-699, -501, -305, -122], "600 K": [-760, -562, -364, -165], "900 K": [-782, -583, -384, -182]}, "seebeck_coefficient_with_scattering_by_density_of_states_microvolt_per_K": {"300 K": [-641, -443, -250, -93], "600 K": [-729, -530, -333, -143], "900 K": [-764, -566, -368, -170]}, "seebeck_coefficient_by_axis_microvolt_per_K": {"a": {"300 K": [-691, -493, -297, -116], "600 K": [-761, -562, -364, -169], "900 K": [-788, -590, -392, -192]}, "c": {"300 K": [-703, -504, -308, -124], "600 K": [-760, -562, -363, -164], "900 K": [-779, -580, -381, -178]}}, "conductivity_over_relaxation_time_1e18_per_ohm_m_s": {"300 K": [0.0093, 0.093, 0.91, 7.9], "600 K": [0.0069, 0.069, 0.68, 6.1], "900 K": [0.0053, 0.053, 0.52, 4.8]}, "conductivity_over_relaxation_time_by_axis_1e18_per_ohm_m_s": {"a": {"300 K": [0.0041, 0.041, 0.4, 3.3], "600 K": [0.0029, 0.029, 0.29, 2.6], "900 K": [0.0023, 0.023, 0.23, 2.1]}, "c": {"300 K": [0.02, 0.2, 1.9, 17], "600 K": [0.015, 0.15, 1.5, 13], "900 K": [0.011, 0.11, 1.1, 10]}}, "fermi_level_above_the_conduction_band_bottom_eV": {"300 K": [-0.15, -0.09, -0.03, 0.05], "600 K": [-0.35, -0.23, -0.12, 0.02], "900 K": [-0.58, -0.4, -0.22, -0.03]}, "conductivity_mass_in_electron_masses": {"300 K": [3.0, 3.0, 3.1, 3.6], "600 K": [4.1, 4.1, 4.1, 4.6], "900 K": [5.3, 5.3, 5.4, 5.9]}, "seebeck_mass_in_electron_masses": {"300 K": [4.9, 4.9, 4.9, 4.6], "600 K": [3.9, 3.9, 3.9, 3.5], "900 K": [3.1, 3.1, 3.1, 2.7]}, "highest_power_factor_over_relaxation_time_1e10_W_per_m_K2_s": {"300 K": 13, "600 K": 17, "900 K": 16}, "doping_at_that_power_factor_per_cm3": {"300 K": 5e+20, "600 K": 7e+20, "900 K": 9e+20}, "seebeck_coefficient_at_that_power_factor_microvolt_per_K": {"300 K": -168, "600 K": -192, "900 K": -196}, "gap_of_these_bands_eV": 6.35}, "structure": {"cell": {"a": 9.269, "c": 7.2}, "sites": [["Er", "3a", 0, 0, 0], ["Al", "9d", 0.5556, 0, 0], ["B", "3b", 0, 0, 0.5], ["B", "9e", 0.4435, 0, 0.5], ["O", "9e", 0.5918, 0, 0.5], ["O", "9e", 0.8512, 0, 0.5], ["O", "18f", 0.0328, 0.2159, 0.1867]], "relaxed_in": "r²SCAN", "starting_structure": "a measured one from the Crystallography Open Database"}, "ground_state": {"method": "r²SCAN", "program": "our DFT code", "energy_above_hull_meV_per_atom": 0, "magnetic_order_without_4f_moments": "none"}, "notes_on_the_results": {"notes": ["The bands have a gap of 6.35 eV, against a gap of 6.37 eV without spin–orbit coupling. The 4f electrons of Er are held in the core. That leaves out their moments, which would scatter the carriers, and their levels, which may lie in the gap and trap them.", "Within 0.3 eV of their bottom, the conduction bands have minima at a point near k = (0, 0, 0.58) (2 valleys). Here k is in the reciprocal axes of the conventional cell. Valleys with a barrier of under 15 meV between them count as one."]}, "run_times": {"this_property": ["VASP, r²SCAN single point, 2 runs (20 atoms): 77 s (28 k-points, light settings) and 2.8 min (5×5×5 k-mesh) on 4 vCPUs (Intel Xeon).", "VASP, r²SCAN single point with band energies (20 atoms, 4×4×4 k-mesh, bands at 140 k-points): 13 min on 4 vCPUs (Intel Xeon).", "VASP, r²SCAN+SOC single point with band energies, 2 runs (20 atoms, 4×4×4 k-mesh): 13 min (bands at 34 k-points) and 26 min (bands at 91 k-points) on 16 vCPUs (AMD EPYC).", "BoltzTraP2, band interpolation and Boltzmann transport (20 atoms, 26 bands, 85 irreducible k-points): 9 s on 4 vCPUs (AMD EPYC).", "BoltzTraP2, band interpolation and search for valleys (20 atoms, 26 bands, 85 irreducible k-points): 3 s on 4 vCPUs (AMD EPYC).", "Together these used 12 vCPU-hours."]}}